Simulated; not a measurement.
{"formula": "RuIrTe4", "space_group": "P2/m", "property": "Mössbauer parameters", "of": {"nucleus": "99Ru"}, "method": {"name": "r²SCAN", "program": "dft", "known_error": "In our tests its isomer shifts missed 11 measured ones by 0.06 mm/s on average, of a range of 1.9."}, "notes": ["The parameters are for atoms at rest. Velocities are for the γ ray of 89.4 keV. The coupling is eQVzz, for the excited level's tabulated quadrupole moment Q of +231 mb (Stone, IAEA, INDC(NDS)-0833, 2021).", "The isomer shift is against Ru metal, from the density at the nucleus by a straight line that is fitted to the measured shifts of 11 sites. Four of those are complex ions, which we calculated in salts of our own choice. We haven't compared this nucleus's calculated couplings with measured ones.", "Spin–orbit coupling is left out, which can move the gradients at and beside Ir and Te. In our tests it moved some heavy elements' by next to nothing, and Bi's in Bi₂Se₃ by over half.", "Where the asymmetry is near 1, the signs and Vzz's axis say little."], "values": {"sites": {"Ru": {"isomer_shift_mm_per_s": -0.6, "quadrupole_coupling_mm_per_s": -0.37, "Vzz_1e21_V_per_m2": -4.84, "asymmetry": 0.87, "Vzz_axis": "along b"}}}, "structure": {"cell": {"a": 5.428, "b": 4.076, "c": 6.445, "beta": 90.16}, "sites": [["Ru", "1a", 0, 0, 0], ["Ir", "1h", 0.5, 0.5, 0.5], ["Te", "2m", 0.2223, 0, 0.3651], ["Te", "2n", 0.274, 0.5, 0.8682]], "relaxed_in": "r²SCAN", "starting_structure": "a guess, made by putting other elements into another crystal's structure, and relaxing or resizing it with learned potentials"}, "ground_state": {"method": "r²SCAN", "program": "dft", "energy_above_hull_meV_per_atom": 58, "magnetic_order": "none"}, "notes_on_the_results": {"notes": ["By Löwdin's projections, Ru's d orbitals hold 7.59 electrons, and dxy + dx²−y² − (dxz + dyz)/2 − dz² is −0.07, with z along the axis of Vzz. These counts move charge from anions to cations, so they compare only between sites with like neighbours, and to about 0.03 electron. A positive imbalance makes Vzz more positive, but uneven p orbitals, which aren't counted, often outweigh it."]}, "run_times": {"this_property": ["r²SCAN single point with electric field gradients, 2 runs (6 atoms): 19 s (1,232 k-points) and 21 s (2,772 k-points) on 16 vCPUs (AMD EPYC).", "r²SCAN single point (6 atoms, 576 k-points): 38 s on 4 vCPUs (AMD EPYC).", "Together these used 13 vCPU-minutes."]}}